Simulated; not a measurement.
{"step": "HI* → H* + I*", "covered_by": "Br*, 7 in the cell, or 6.2 a nm²", "face": "Mo(110)", "about": "Part of a network of reactions for the thermal atomic layer deposition of Mo on itself. The slab was cut from the crystal at rev-vdW-DF2's lattice (a = 3.149 Å), and is 6.7 Å thick, with its lowest 50% of atoms held. In rev-vdW-DF2's tests of this slab with Cl, CO and an adatom, a finer k-mesh than the energies' moved an energy of adsorption by up to 0.03 eV (1.5%), a wider cell (where the site was the same) by 0.02 eV (0.8%), and more held layers by 0.02 eV (0.9%), where the percentages are of those energies' mean size. ", "method": "Plane-wave PAW DFT in our DFT code. rev-vdW-DF2 made the structures and vibrations, from starts that learned potentials proposed, and r²SCAN+rVV10, optB88-vdW and RPBE are single points on those structures. optB88-vdW is close kin to rev-vdW-DF2, so their agreement shows little. RPBE has no dispersion, so it binds large fragments too weakly, to the slab and to each other. A star marks what is adsorbed. Energies are electronic, with no zero-point energy unless they say so. PET-MAD ran with D3 dispersion. The slab is Mo64, with its lowest 32 atoms held, in a cell of 1.12 nm² by 22.5 Å, with a dipole correction. Its k-mesh is 2×2 shifted for structures and 3×3 for energies, which are extrapolated from a Gaussian smearing of 0.2 eV. Each energy had a search for lower electronic states. rev-vdW-DF2's also tested for a magnet, and the other methods have spin only where it found one. In a bond or a structure the slab's atoms are marked (s) and the layer's (l), and z is from the slab's highest atom under the layer alone. Atoms count as bonded within 1.22 times the sum of their covalent radii plus 0.1 Å, and hollows of different stacking aren't told apart. Wavenumbers are with the slab held still, so by the reduced mass the stretch of a bond to one of its atoms is too low, by up to about half where that atom is much the lighter. The layer is held still too, so the stretch of a heavy atom's bond to one of its light atoms can be several times too low. The layer's copies are spectators, and whatever the equation names is added to them. Every structure has that same count, which stay whole on the slab but are arranged anew, and its energy is taken against the layer alone, as its own search arranged it, which needn't be the lowest way. What is added can squeeze the spectators into the rest of a small cell, which can cost more than on a wide face at this coverage. Only a metal atom that is added, bare or in a complex, may bond to spectators, and not if one of its ligands is their like. Any other bond to one counts as another species, and so as another step. Whether such a layer would form, or last at a process's temperature, isn't tested here. Each reactant and product is at its lowest found, in a cell of its own with the whole layer.", "the_layer_alone_in_rev-vdW-DF2": {"copies_by_their_bonds": {"Br to 3 Mo": 6, "Br to 4 Mo": 1}}, "search": "The learned potential PET-MAD began 18 scans and 40 guesses with the bonds half made, tried tops in 112 further arrangements of the spectators, and refined the lowest. A further search put DFT's top on the clean face among the spectators. DFT tried only the lowest few paths, and a lower one may exist. Moves between sites, of the spectators too, are taken to be faster than the step.", "known_errors": ["Against 15 barriers of small molecules on Ru, Rh, Ir and NiAl, derived from measurements (three are those of functionals that match molecular beams, one of them RPBE), the mean absolute error was 0.41 eV (46% of the mean size) in rev-vdW-DF2, 0.50 (55%) in r²SCAN+rVV10, 0.35 (39%) in optB88-vdW and 0.16 (18%) in RPBE. On average rev-vdW-DF2 put the 7 from the gas 0.56 eV (77%) too low, the 5 splittings on the surface 0.29 eV (31%) too low and the 3 recombinations 0.28 eV (22%) too high. In rev-vdW-DF2, 29 differences between them of over 0.2 eV (0.87 on average) were 58% off, and 86% had the right sign. So rev-vdW-DF2 missed our pass mark (0.2 eV and 25%, with differences under 50% off and 85% right in sign). RPBE met it. Trends between faces are barely tested. No measured case had a halogen, a precursor or a large ligand, or was on Mo or a silicide.", "That check is of clean faces. Among spectators only two values were checked, water's binding among O on Ru and CO's barrier to burning among O on Rh (with 0.44 of a layer, against the measured 0.5), and the mean absolute error was 0.18 eV (20% of the mean size) in rev-vdW-DF2, 0.33 (37%) in r²SCAN+rVV10, 0.18 (21%) in optB88-vdW and 0.27 (30%) in RPBE. These are too few for a pass.", "A lower arrangement may exist. A fragment that is no step's reactant has seldom had such a start.", "Of 161 random states and tops on covered faces, a search twice as long from another seed found one lower by over 0.1 eV for 29 (18%), by 1.12 eV at most, and only a higher one for 25. It found one for 1 of the 2 that had none.", "In 14 random cases with no spin in the narrower cells, VASP's r²SCAN+rVV10 gave the saddles' heights over their two ends within 0.008 eV of this program's on average (1.0% of their mean size), and 0.04 eV at worst."], "outcome": "The top is a saddle that was converged on DFT's forces, with a negative curvature along its mode. DFT relaxations from its two sides gave the structures before and after it. Those could stop at 0.05 eV/Å, so either may be a shelf and no true minimum. The saddle's mode hardly changes the reacting I–H distance, so it's mainly another motion, such as a turn, a slide or an approach to the slab.", "top_above_the_reactants_eV": {"covered": {"rev-vdW-DF2": 0.12, "r²SCAN+rVV10": 0.12, "optB88-vdW": 0.1, "RPBE": 0.09, "range": "0.03 eV, 28% of their mean size (0.02 eV without RPBE)"}, "clean": {"rev-vdW-DF2": 0.02, "r²SCAN+rVV10": 0.01, "optB88-vdW": 0.03, "RPBE": 0.04}}, "top_above_the_free_molecule_eV": {"covered": {"rev-vdW-DF2": -0.51, "r²SCAN+rVV10": -0.57, "optB88-vdW": -0.53, "RPBE": 0.28, "range": "0.85 eV, 180% of their mean size (0.06 eV without RPBE)", "signs": "differ, but only by RPBE's"}, "clean": {"rev-vdW-DF2": -0.89, "r²SCAN+rVV10": -0.99, "optB88-vdW": -0.86, "RPBE": -0.27}}, "top_above_the_products_eV": {"covered": {"rev-vdW-DF2": 2.33, "r²SCAN+rVV10": 2.55, "optB88-vdW": 2.28, "RPBE": 2.22, "range": "0.33 eV, 14% of their mean size (0.27 eV without RPBE)"}, "clean": {"rev-vdW-DF2": 2.46, "r²SCAN+rVV10": 2.68, "optB88-vdW": 2.46, "RPBE": 2.41}}, "reaction_energy_eV": {"covered": {"rev-vdW-DF2": -2.21, "r²SCAN+rVV10": -2.43, "optB88-vdW": -2.18, "RPBE": -2.13, "range": "0.30 eV, 13% of their mean size (0.25 eV without RPBE)", "signs": "agree"}, "clean": {"rev-vdW-DF2": -2.44, "r²SCAN+rVV10": -2.66, "optB88-vdW": -2.44, "RPBE": -2.37}}, "rise_of_the_top_from_the_clean_face_eV": {"rev-vdW-DF2": 0.39, "r²SCAN+rVV10": 0.42, "optB88-vdW": 0.33, "RPBE": 0.55, "range": "0.22 eV, 52% of their mean size (0.09 eV without RPBE)", "signs": "agree"}, "rates": {"about": "By transition-state theory, at kT/h over the highest in free energy of the top and the two sides, with no tunnelling, diffusion or count of equivalent paths. Where two fragments meet, a constant is per site, and is to be multiplied by both coverages. The adsorbate's atoms vibrate harmonically on a rigid slab, with imaginary modes and those under 50 cm⁻¹ raised to that, which understates the entropy of what is loosely bound. They leave out the layer's own vibrations and the entropy of its arrangements.", "°C": [200, 300, 400], "forward": {"rev-vdW-DF2_zero_point_change_to_the_top_eV": -0.02, "rev-vdW-DF2_prefactor_over_the_top_at_300_°C_per_s": "1.2e+13", "log10_rate_constant_per_s": {"rev-vdW-DF2": [11.9, 12.2, 12.4], "r²SCAN+rVV10": [12.0, 12.2, 12.4], "optB88-vdW": [12.2, 12.4, 12.5], "RPBE": [12.3, 12.5, 12.6], "range": [0.4, 0.3, 0.2], "range_without_RPBE": [0.3, 0.2, 0.1]}}, "backward": {"rev-vdW-DF2_zero_point_change_to_the_top_eV": -0.06, "rev-vdW-DF2_prefactor_over_the_top_at_300_°C_per_s": "5.0e+13", "log10_rate_constant_per_s": {"rev-vdW-DF2": [-10.5, -6.2, -3.2], "r²SCAN+rVV10": [-12.9, -8.1, -4.8], "optB88-vdW": [-10.0, -5.8, -2.8], "RPBE": [-9.3, -5.2, -2.3], "range": [3.6, 2.9, 2.5], "range_without_RPBE": [2.9, 2.3, 2.0]}}, "from_the_gas": {"about": "Of an ideal gas that is trapped at every collision, and then either leaves or takes this step, on 15 sites a nm². It assumes a free way to where the path begins, which may be a ready hole in the layer, so the real chance may be orders of magnitude lower.", "collisions_per_site_and_s_at_10_Pa": [7100.0, 6500.0, 6000.0], "log10_chance_per_collision_if_the_way_in_is_free": {"rev-vdW-DF2": [0.0, 0.0, 0.0], "r²SCAN+rVV10": [0.0, 0.0, 0.0], "optB88-vdW": [0.0, 0.0, 0.0], "RPBE": [-5.2, -4.6, -4.1], "range": [5.2, 4.6, 4.1], "range_without_RPBE": [0.0, 0.0, 0.0]}}}, "in_rev-vdW-DF2": {"apart": {"HI*": "I to 3 Mo", "H*": "H to 3 Mo", "I*": "I to 3 Mo"}, "along_the_path": {"before": {"eV_against_the_top_on_the_structures_mesh": -0.01, "parting_I1–H2_Å": 1.65, "bonded": "I to 1 Mo"}, "top": {"eV_against_the_top_on_the_structures_mesh": 0.0, "parting_I1–H2_Å": 1.67, "bonded": "I to 1 Mo"}, "after": {"eV_against_the_top_on_the_structures_mesh": -1.97, "parting_I1–H2_Å": 2.62, "bonded": "I to 3 Mo; H to 3 Mo"}}, "at_the_top": {"bonds_to_the_slab_Å": {"I1–Mo(s)": [2.9]}, "own_bonds_Å": {"I1–H2": 1.67}, "bader_charge_e": 0.04, "bader_charges_e": {"I1": 0.08, "H2": -0.04}, "work_function_eV": {"the_layer_alone": 4.38, "with_it": 4.2}, "wavenumbers_cm-1": "122i 30 69 100 150 1841", "to_the_nearest_spectators_Å": ["H2–Br(l) 3.51", "I1–Br(l) 3.77", "I1–Br(l) 3.78"], "structure_Å": "I1 0.00 0.00 2.70; H2 -1.36 0.95 2.58; Mo(s) 0.42 -0.30 -0.15; Br(l) -4.18 2.95 2.00; Br(l) 3.38 1.53 2.04; Br(l) -0.32 -3.70 2.04"}}, "notes": ["On the clean face, the saddle's mode hardly changes the reacting I–H distance, so it's mainly another motion, such as a turn, a slide or an approach to the slab.", "In RPBE the reactant lies above the free molecule at this structure, so barriers and rates from that state mean little there."], "doubts": ["The barrier to getting through the layer from the gas has no estimate here, and may be what limits this step.", "Some of these results are doubtful; see the notes after them."], "notes_on_the_results": {"doubts": ["In rev-vdW-DF2 1 of 5 starts of HI* on the clean face didn't stay as they were. The lowest of those became H* + I*, 2.49 eV below the given state, which may be short-lived."]}, "run_times": ["a search for a fragment's layers with the learned potential PET-MAD (78 atoms): 1,186 s on 16 vCPUs (AMD EPYC).", "anneals by molecular dynamics, and relaxations with a learned potential, and not DFT (71 atoms): 87 s on one shared H100.", "relaxations with a learned potential, and not DFT (71 atoms): 1 s on one shared H100.", "rev-vdW-DF2 relaxation of a slab in our DFT code, 5 runs (71 atoms): 37 to 54 s each on 16 vCPUs (AMD EPYC).", "rev-vdW-DF2 single point on a slab in our DFT code, with a search for lower electronic states, 3 runs (71 to 73 atoms): 21 to 398 s each on 16 vCPUs (AMD EPYC, Intel Xeon).", "a search for a fragment's poses with the learned potential PET-MAD (66 atoms): 102 s on 16 vCPUs (AMD EPYC).", "a search for a step's saddles with the learned potential PET-MAD, 3 runs (66 to 73 atoms): 617 to 1,134 s each on 16 vCPUs (AMD EPYC, Intel Xeon).", "a search for a fragment's poses among spectators with the learned potential PET-MAD (73 atoms): 212 s on 16 vCPUs (AMD EPYC).", "rev-vdW-DF2 search for a saddle and its ends in our DFT code, with the learned potential PET-MAD choosing the steps, 2 runs (73 atoms): 484 to 991 s each on 16 vCPUs (Intel Xeon).", "r²SCAN+rVV10 single point on a slab in our DFT code, with a search for lower electronic states, 2 runs (71 to 73 atoms): 138 to 392 s each on 16 vCPUs (AMD EPYC, Intel Xeon).", "optB88-vdW single point on a slab in our DFT code, with a search for lower electronic states, 2 runs (71 to 73 atoms): 43 to 97 s each on 16 vCPUs (AMD EPYC, Intel Xeon).", "RPBE single point on a slab in our DFT code, with a search for lower electronic states, 2 runs (71 to 73 atoms): 32 to 124 s each on 16 vCPUs (AMD EPYC, Intel Xeon).", "rev-vdW-DF2 force constants of an adsorbate by finite differences in our DFT code (73 atoms): 543 s on 16 vCPUs (Intel Xeon)."]}